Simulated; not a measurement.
{"title": "Diffusion of V through IrO₂, by Ir vacancies", "series": ["Guests in IrO₂, on the Ir site", "V in conducting borides, oxides and phosphides, on a metal's site"], "method": "Plane-wave PAW DFT in our DFT code, in a neutral periodic cell of the ideal crystal, of fixed size, at 0 K, with no zero-point energy or spin–orbit coupling. The learned potential PET-MAD-S 1.6 proposed starting structures, and gives none of the values. r²SCAN relaxed them with quicker settings: a 2×2×2 k-mesh, a smearing of 0.2 eV, coarser grids, larger cores for a host's late metals, and plane waves that fade out around 390 eV. r²SCAN's energies are single points at those structures, on a 5×5×5 mesh (interpolated from a coarser one) with that cutoff at 570 eV and a search for lower electronic and magnetic states, and are extrapolated from a smearing of 0.1 eV to none. PBEsol, RPBE and optB86b-vdW gave single points on the coarse mesh, with spin only where r²SCAN has moments and with those structures stretched to each one's own lattice, and take r²SCAN's correction for the mesh.", "search": "The potential found 22 forms and tried 145 paths between them. r²SCAN then made 18 relaxations, screened the saddles that could matter by single points, and made 11 climbing-image elastic bands, from bent starts. No saddle's vibrations were calculated. The search allows one vacancy, within 5.7 Å of the guest, and at most one host atom on a wrong site, so it leaves out clusters of vacancies. This is diffusion through the perfect lattice, while in a real film grain boundaries are often much faster.", "definitions": "The migration barrier is the highest saddle of the lowest path found on which the guest can travel without end, over the defect's lowest form. The pair has to travel as a whole, so the vacancy must also get round the guest, or leave it and come back. A binding energy is positive where the two attract. The activation energies are the highest saddle over the lone guest on its site, with and without the cost of making the vacancy, and hold at low temperature while few guests are paired. But where a vacancy costs less than the binding energy, most guests on these sites are paired in equilibrium, so the one with equilibrium vacancies counts from the pair, and equals the migration barrier. Clusters aren't allowed for. A guest that prefers another sort of site has to pay that difference too. A removed host atom goes to a reservoir at either of two limits. Each is where the host meets that pure element (face-centred cubic Ir; O₂ gas) or, if that comes first, where the other element's vacancies cost nothing. Each method has its own limits, which are named as in r²SCAN. These are outer bounds, which ignore antisites, the host's other compounds and any that the guest would form. A relaxation volume is by how much the defect would swell the crystal at a fixed shape (which the bulk modulus also assumes), and directions are on the conventional cell's three axes.", "known_errors": "Against measurements, the main method's activation energies with equilibrium vacancies, taken at a pure element's chemical potential or midway between the two and not at these records' narrower limits, were 51% off on average (2.25 eV, and at worst 101% too high, for Mo in MoSi₂) for 10 cases in TiC, ZrC, NbC, NiAl, MoSi₂, TiSi₂, CoSi₂ and TiN, and 9 were too high. That misses our mark for the values. The other functionals erred alike. The cell's size and the search's limits explain a part. The rest, which wasn't tested, is probably that real samples are off stoichiometry, and diffuse by clusters of defects or along boundaries. So diffusion in a real film may be many decades faster. The barrier wasn't checked apart from the other terms. In tests, a final mesh 1.6 times as dense moved 9 barriers by 0.01 eV on average (0.4% of their size, and 0.03 eV at most), and 21 vacancies' formation energies by 0.03 eV on average (1.4% of their size, and 0.13 eV at most). Cells of twice the size moved 14 barriers by 0.09 eV on average (3.0% of their size, and 0.39 eV at most), and 12 vacancies' formation energies by 0.07 eV on average (2.3% of their size, and 0.29 eV at most). VASP in our DFT code's place moved 7 barriers by 0.01 eV on average (0.3% of their size, and 0.02 eV at most), and 4 vacancies' formation energies by 0.01 eV on average (0.3% of their size, and 0.02 eV at most). The search can miss a lower path or form. Of 53 routes that a test searched again, twice as hard and with other potentials, 4 ended with a saddle or a resting form over 0.1 eV lower, and 2 with one that much higher, by up to 23% of the barrier. Binding energies are less sure in proportion. The denser mesh moved 7 of them by 0.03 eV on average (9% of their size, and 0.06 eV at most), and the larger cells moved 10 by 0.04 eV (10%, and 0.14 eV at most).", "host": {"name": "IrO₂", "structure": "rutile", "space_group": "P4_2/mnm (136)", "r²SCAN lattice constants, Å": [4.488, 4.488, 3.161], "r²SCAN bulk modulus, GPa": 305, "supercell": "144 sites, at least 12.69 Å from their images", "formation energy, eV per atom": {"r²SCAN": -0.95, "PBEsol": -0.88, "RPBE": -0.61, "optB86b-vdW": -0.95}, "r²SCAN mean Bader charges, e": {"Ir": 1.86, "O": -0.93}, "r²SCAN chemical potentials, in eV from the pure elements'": {"Ir-rich": {"Ir": 0.0, "O": -1.43}, "O-rich": {"Ir": -2.86, "O": 0.0}}}, "values": {"migration barrier, eV": {"r²SCAN": 5.21, "PBEsol": 4.98, "RPBE": 4.44, "optB86b-vdW": 4.84}, "vacancy's formation energy, eV": {"against pure Ir": {"r²SCAN": 3.88, "PBEsol": 2.99, "RPBE": 2.2, "optB86b-vdW": 3.08}, "Ir-rich": {"r²SCAN": 3.88, "PBEsol": 2.99, "RPBE": 2.2, "optB86b-vdW": 3.08}, "O-rich": {"r²SCAN": 1.02, "PBEsol": 0.34, "RPBE": 0.38, "optB86b-vdW": 0.24}}, "activation energy with equilibrium vacancies, eV": {"Ir-rich": {"r²SCAN": 8.21, "PBEsol": 6.92, "RPBE": 5.69, "optB86b-vdW": 6.92}, "O-rich": {"r²SCAN": 5.36, "PBEsol": 4.98, "RPBE": 4.44, "optB86b-vdW": 4.84}}, "binding energy of the lowest pair, eV": {"r²SCAN": 0.87, "PBEsol": 1.05, "RPBE": 0.95, "optB86b-vdW": 0.99}, "activation energy at a fixed concentration of vacancies, eV": {"r²SCAN": 4.33, "PBEsol": 3.93, "RPBE": 3.49, "optB86b-vdW": 3.85}, "r²SCAN binding energy of a pair 5.71 Å apart, partly with the quicker settings, eV": -0.01, "the path's highest hop that moves the guest": {"in which": "the guest moves 2.19 Å", "its top over the lowest pair, eV": {"r²SCAN": 3.73, "PBEsol": 3.66, "RPBE": 3.16, "optB86b-vdW": 3.61}}, "directions": "That barrier is for travel in all three dimensions.", "agreement": "r²SCAN, PBEsol, RPBE and optB86b-vdW put the migration barrier from 4.44 to 5.21 eV, a spread of 15% of r²SCAN's value."}, "rates": {"about": "Each is log₁₀ of a rate in s⁻¹, as ν exp(−E/kT) with that functional's energy. ν is 4.5 THz, the frequency in a sine-shaped well of the limiting hop's r²SCAN height, length and mass. That leaves out the entropy and the number of equivalent hops, which can add two or more decades, and an error of 0.1 eV is 0.75 decades at 400 °C.", "one pair's passages over the highest saddle": {"100 °C": {"r²SCAN": -57.6, "PBEsol": -54.6, "RPBE": -47.3, "optB86b-vdW": -52.6}, "400 °C": {"r²SCAN": -26.3, "PBEsol": -24.6, "RPBE": -20.6, "optB86b-vdW": -23.5}, "800 °C": {"r²SCAN": -11.8, "PBEsol": -10.7, "RPBE": -8.2, "optB86b-vdW": -10.1}}}, "the lowest form, in r²SCAN": {"form": "The guest is on a site of Ir, 0.22 Å from its centre. Empty site: Ir (2.9 Å from the guest).", "guest's nearest atoms' distances, Å": {"O": [1.7, 1.7, 1.95, 1.95, 2.11, 2.11]}, "guest's Bader charge, e": 2.27, "guest's Bader volume, Å³": 6.7, "guest's moment, μB": 0.0, "relaxation volume, Å³": -4.9, "atoms around the guest (x y z from it, Å)": "O -0.90 0.90 1.12; O 0.90 -0.90 1.12; O -1.37 -1.38 -0.20; O 1.37 1.38 -0.20; O 0.85 -0.85 -1.74; O -0.85 0.85 -1.74; Ir 0.00 0.00 -3.32; O 1.42 -3.14 -0.23; O -1.42 3.14 -0.23; O 3.14 -1.42 -0.23; O -3.14 1.42 -0.23; Ir 2.25 -2.25 1.35; Ir -2.25 2.25 1.35; Ir -2.25 -2.25 1.39; Ir 2.25 2.25 1.39"}, "the highest saddle, in r²SCAN": {"on a hop in which": "an atom of Ir moves 1.77 Å", "that atom's nearest atoms' distances, Å": {"O": [1.75, 1.9, 1.92]}, "guest's nearest atoms' distances, Å": {"O": [1.69, 1.74, 1.94, 1.96, 2.0, 2.12]}, "guest's Bader charge, e": 2.26, "guest's Bader volume, Å³": 6.6, "guest's moment, μB": -0.02, "relaxation volume, Å³": 0.3, "atoms around the guest (x y z from it, Å)": "O -0.91 0.78 1.19; O 1.29 1.15 -0.26; O -0.86 0.67 -1.60; O 0.93 -1.04 1.38; O -1.29 -1.52 -0.05; O 0.88 -1.04 -1.62; Ir 1.83 0.35 2.31; Ir 0.06 -0.15 -3.17; O -1.38 3.03 -0.05; O -3.12 1.31 -0.06; Ir -2.22 2.14 1.52; Ir -2.20 2.12 -1.63"}, "path": {"about": "Energies here are r²SCAN's with the quicker settings, over form A, which is the lowest with the final ones. These hops can be repeated without end, and each round advances the guest by 2.24 Å along [1 0 0] on average.", "forms": {"A": {"energy, eV": 0.0, "form": "The guest is on a site of Ir, 0.22 Å from its centre. Empty site: Ir (2.9 Å from the guest)."}, "B": {"energy, eV": 2.53, "form": "The guest is on a site of Ir, 0.08 Å from its centre. Empty or shared sites: Ir (3.1 Å from the guest), Ir (3.5 Å from the guest). An atom of Ir (3.2 Å from the guest) lies off the sites, 1.91 Å from an atom of O."}, "C": {"energy, eV": 0.61, "form": "The guest is on a site of Ir, 0.17 Å from its centre. Empty site: Ir (3.4 Å from the guest)."}, "D": {"energy, eV": 1.8, "form": "The guest lies off the sites, 1.44 Å from the nearest. Empty sites: Ir (1.4 Å from the guest), Ir (2.3 Å from the guest)."}, "E": {"energy, eV": 0.64, "form": "The guest is on a site of Ir, 0.14 Å from its centre. Empty site: Ir (3.4 Å from the guest)."}, "F": {"energy, eV": 4.78, "form": "The guest is on a site of Ir, 0.2 Å from its centre. Empty or shared sites: Ir (3.0 Å from the guest), Ir (3.4 Å from the guest). An atom of Ir (3.3 Å from the guest) lies off the sites, 1.8 Å from an atom of O."}, "G": {"energy, eV": 2.64, "form": "The guest is on a site of Ir, 0.11 Å from its centre. Empty or shared sites: Ir (3.2 Å from the guest), Ir (3.7 Å from the guest). An atom of Ir (2.6 Å from the guest) lies off the sites, 1.86 Å from an atom of O."}}, "hops": [{"from": "A", "to": "B", "in which": "an atom of Ir moves 2.42 Å", "top, eV": 5.16}, {"from": "B", "to": "C", "in which": "an atom of Ir moves 1.28 Å", "top, eV": 3.43}, {"from": "C", "to": "D", "in which": "the guest moves 1.28 Å", "top, eV": 2.18}, {"from": "D", "to": "E", "in which": "the guest moves 2.19 Å", "top, eV": 3.73}, {"from": "E", "to": "F", "in which": "an atom of Ir moves 1.81 Å", "top, eV": 5.09}, {"from": "F", "to": "G", "in which": "an atom of Ir moves 1.77 Å", "top, eV": 5.2}, {"from": "G", "to": "A", "in which": "an atom of Ir moves 1.35 Å", "top, eV": 3.25}]}, "run_times": ["r²SCAN relaxation of the perfect supercell, in our DFT code (144 atoms): 59 s on 16 vCPUs (AMD EPYC).", "r²SCAN single points at the full cutoff, on the fine mesh with a search for lower electronic states, and on the coarse mesh, in our DFT code, 2 runs (143 to 144 atoms): 539 to 2,387 s each on 32 vCPUs (AMD EPYC).", "single points in PBEsol, RPBE, optB86b-vdW, in our DFT code, 2 runs (143 to 144 atoms): 159 to 240 s each on 8 vCPUs (AMD EPYC).", "relaxations of a reference crystal or molecule in each functional, in our DFT code, 8 runs (1 to 6 atoms): 5 to 46 s each on 8 vCPUs (AMD EPYC, AMD EPYC 9755).", "a search for forms and paths with the learned potential PET-MAD-S 1.6, which only proposes structures (143 atoms): 7,268 s on 8 vCPUs (AMD EPYC).", "a stretch of the search for the lowest path, which is many r²SCAN relaxations and elastic bands, in our DFT code (143 atoms): 1,051 s on one H100.", "r²SCAN single points at the full cutoff, on the fine mesh with a search for lower electronic states, and on the coarse mesh, in our DFT code, 7 runs (143 to 144 atoms): 50 to 152 s each on one H100.", "single points in PBEsol, RPBE, optB86b-vdW, in our DFT code, 2 runs (143 to 144 atoms): 34 to 241 s each on one H100.", "a search for single sites' forms with the learned potential PET-MAD-S 1.6, which only proposes structures, 2 runs (143 to 144 atoms): 107 to 1,328 s each on 4 vCPUs (AMD EPYC, Intel Xeon).", "r²SCAN relaxations of one site, in our DFT code, 2 runs (143 to 144 atoms): 71 to 276 s each on 8 vCPUs (AMD EPYC, AMD EPYC 9755)."]}